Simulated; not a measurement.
{"formula": "Ca2CuO3", "space_group": "Immm", "property": "sound speeds, the Debye temperature, and rough estimates of the thermal conductivity", "method": {"name": "Christoffel's equation for sound, starting from the crystal as relaxed in RPBE", "program": "dft", "run_in": "RPBE", "by_quantity": ["Debye temperature, longitudinal speed of sound, transverse speed of sound: RPBE, from the elastic constants"], "in_general": "The elastic constants, from strained cells in the ground state's own method, give the speeds and the Debye temperature. Cahill's model gives the conductivity of a glass, and Slack's formula a rough one for the crystal, with no scattering calculated and the anharmonicity guessed from Poisson's ratio. In our test on 51 measured crystals, with r²SCAN's elastic constants, Slack's was typically off by a factor of 2.6, either way. The ground state's own program gives the stresses. Our own scripts fit the elastic constants to them, and apply the published formulas."}, "structure": {"cell": {"a": 3.343, "b": 3.874, "c": 12.313}, "sites": [["Ca", "4i", 0, 0, 0.3508], ["Cu", "2a", 0, 0, 0], ["O", "2d", 0.5, 0, 0.5], ["O", "4i", 0, 0, 0.1607]], "relaxed_in": "RPBE", "starting_structure": "a measured one from the Crystallography Open Database"}, "values": {"longitudinal_sound_speed_of_a_polycrystal_in_km/s": 6.55, "shear_sound_speed_of_a_polycrystal_in_km/s": 3.68, "Debye_mean_of_the_sound_speeds_in_km/s": 3.98, "highest_sound_speed_in_any_direction_in_km/s": 8.0, "lowest_sound_speed_in_any_direction_in_km/s": 2.61, "acoustic_impedance_of_a_polycrystal_in_MRayl": 26.2, "Debye_temperature_from_the_elastic_constants_in_K": 500, "least_lattice_thermal_conductivity_at_300_K_by_Cahill's_model_in_W/(m_K)": 1.15, "lattice_thermal_conductivity_at_300_K_by_Slack's_formula_in_W/(m_K)": 11.8}, "notes_on_the_results": {"notes": ["Sound, from the elastic constants by the DFT code's RPBE: in a polycrystal 6.55 km/s lengthwise and 3.68 in shear, from a bulk modulus of 99.4 GPa, a shear modulus of 54.0 GPa and a density of 3.99 g/cm³. Its acoustic impedance is 26.2 MRayl.", "The three waves' speeds in km/s are 6.32, 3.10 and 2.61 along a; 7.32, 4.87 and 2.61 along b; 7.37, 4.87 and 3.10 along c. Over all directions they range from 2.61 to 8.00.", "Debye temperature: 500 K, from a mean speed of 3.98 km/s, which is over the single crystal's directions and weights the slowest waves most.", "Cahill's model gives 1.15 W/(m K) at 300 K for the conductivity that its lattice would have as a glass, which is roughly the least that it could have.", "Slack's formula gives 12 W/(m K) at 300 K, for 6 atoms in the primitive cell and a Grüneisen parameter of 1.60, which is only guessed from Poisson's ratio, 0.27. No scattering of phonons was calculated."]}, "run_times": {"this_calculation": ["RPBE relaxation in a fixed cell for the elastic constants, 9 runs (12 atoms, 11×11×11 k-mesh, spin-polarised): from 30 s (2 steps) to 2.9 min (5 steps) on 16 vCPUs, summing to 13 min."]}}